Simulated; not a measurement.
{"formula": "Ni2TiTe3", "space_group": "P2_1/m", "property": "magnetic ground state among collinear orders", "method": {"name": "r²SCAN+rVV10", "program": "dft", "known_error": "On metals of V to Ni other than oxides and halides in our tests, it told rightly whether a magnet has a net moment or is an antiferromagnet in 82 of 96, made strong magnets' net moments 14% too large on average, and gave moments to 13 of 22 that have no magnetic order. Its competing phases and elements may have used any of our builds. Put on one zero, their energies agreed within 0.13 meV per atom in nine of ten, but about one magnetic run in fifty ended in another state."}, "notes": ["The moments are spins alone, and a site's is that within a sphere whose radius is about 0.4 of its atom's shortest bond.", "A label such as Ni1 counts that element's sites, in the structure's order.", "The values with spin–orbit coupling rest on a further run, with no atom moved and the spins started along c. All the others leave it out.", "Plain r²SCAN's moments in the antiferromagnetic metals that we tested were about right where the measured ones are large, but 1 to 2 μB too high where those are about 2 μB or less. Plain r²SCAN also gives moments, small or large, to many metals that have no magnetic order."], "caution": "Some of these results are doubtful; see the notes after them.", "structure": {"cell": {"a": 7.36, "b": 3.788, "c": 10.15, "beta": 106.9}, "sites": [["Ni", "2e", 0.0433, 0.25, 0.4335], ["Ni", "2e", 0.5931, 0.25, 0.0853], ["Ti", "2e", 0.1963, 0.25, 0.6995], ["Te", "2e", 0.5705, 0.25, 0.8336], ["Te", "2e", 0.7253, 0.25, 0.4951], ["Te", "2e", 0.9546, 0.25, 0.1699]], "relaxed_in": "r²SCAN+rVV10", "starting_structure": "a calculated one from the Alexandria database"}, "values": {"magnetic_order": "antiferromagnetic", "kind_of_order_is_decided_in_this_method": false, "net_moment_μB_per_formula_unit": 0.0, "site_moments_μB": {"Ni1": [0.25, -0.25], "Ni2": [0.29, -0.29]}, "with_spin_orbit": {"sizes_of_spin_moments_μB": {"Ni": 0.27}}, "without_it_on_the_same_k_points": {"sizes_of_spin_moments_μB": {"Ni": 0.28}}, "list_of_orders": [{"order": "the ground state's order (spins opposed in all of the Ni1–Ni2 pairs at 6.09 Å)", "energy_meV_per_magnetic_atom": -0.6}, {"order": "parallel spins", "energy_meV_per_magnetic_atom": 0}, {"order": "no moments", "energy_meV_per_magnetic_atom": 4.8}]}, "ground_state": {"method": "r²SCAN+rVV10", "program": "dft", "energy_above_hull_meV_per_atom": 3}, "notes_on_the_results": {"notes": ["By their coarse meshes of k-points, the list's energies can be several meV off.", "The magnetic order is undecided, since the lowest states are too close to rank with confidence. One of them has a net moment of 0.6 μB per formula unit, and the values are for another. Spins are parallel out to 5.98 Å, and opposed in all of the Ni1–Ni2 pairs at 6.10 Å and in none at 6.24 Å. DFT often gives a metal weak moments that the real one lacks, so this one's may not be real.", "This is the lowest state found from nine collinear starts. The list's distances and energies, per Ni, are from rougher runs with fewer k-points, on the structure relaxed from parallel spins. With the two compared states relaxed and with the full k-points, this state lies 1.1 meV per Ni below parallel spins."]}}